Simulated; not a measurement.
{"formula": "MgAl2O4", "space_group": "R3m", "property": "band gap under pressure", "method": {"name": "r²SCAN, from cells of slightly less and more volume with the shape and atoms relaxed, at 0 K", "program": "dft", "known_error": "In our tests of r²SCAN on nine mostly stiff crystals without moments, the gap's dE/d ln V was on average 1.0 eV from the measured one and its dE/dP 7 meV per GPa, though a soft crystal's error per GPa can be many times that."}, "notes": ["The remaining notes are on the crystal's structure and ground state.", "The gap in r²SCAN is typically 20 to 30% too narrow, by our tests."], "structure": {"cell": {"a": 5.708, "c": 56.065}, "sites": [["Mg", "3a", 0, 0, 0], ["Mg", "3a", 0, 0, 0.0602], ["Mg", "3a", 0, 0, 0.1548], ["Mg", "3a", 0, 0, 0.2488], ["Mg", "3a", 0, 0, 0.3111], ["Mg", "3a", 0, 0, 0.4042], ["Mg", "3a", 0, 0, 0.5617], ["Mg", "3a", 0, 0, 0.8105], ["Al", "3a", 0, 0, 0.4993], ["Al", "3a", 0, 0, 0.6555], ["Al", "3a", 0, 0, 0.7501], ["Al", "3a", 0, 0, 0.9058], ["Al", "9b", 0.1622, 0.8378, 0.1135], ["Al", "9b", 0.1639, 0.8361, 0.3633], ["Al", "9b", 0.1642, 0.8358, 0.8638], ["Al", "9b", 0.1664, 0.8336, 0.6139], ["O", "3a", 0, 0, 0.0952], ["O", "3a", 0, 0, 0.2133], ["O", "3a", 0, 0, 0.3451], ["O", "3a", 0, 0, 0.4665], ["O", "3a", 0, 0, 0.5961], ["O", "3a", 0, 0, 0.7175], ["O", "3a", 0, 0, 0.846], ["O", "3a", 0, 0, 0.9646], ["O", "9b", 0.1459, 0.8541, 0.6772], ["O", "9b", 0.1489, 0.8511, 0.9272], ["O", "9b", 0.1599, 0.8401, 0.428], ["O", "9b", 0.1635, 0.8365, 0.178], ["O", "9b", 0.1794, 0.8206, 0.0478], ["O", "9b", 0.1805, 0.8195, 0.7985], ["O", "9b", 0.1848, 0.8152, 0.2998], ["O", "9b", 0.1856, 0.8144, 0.5502]], "relaxed_in": "r²SCAN", "starting_structure": "a calculated one from the Materials Project"}, "values": {"gap_slope_with_pressure_meV_per_GPa": 42.2, "gap_slope_with_log_volume_eV": -8.43, "least_direct_gap_slope_with_log_volume_eV": -8.39, "hydrostatic_bulk_modulus_GPa": 200}, "measured": ["Measured on MgAl2O4 (Fd-3m): bulk modulus 197 GPa (polycrystal, 294 K, impulse excitation).", "Measured on MgAl2O4 (normal spinel, Fd-3m): bulk modulus 191 GPa (powder).", "Measured on MgAl2O4 (Fd-3m): bulk modulus 196.2 GPa."], "ground_state": {"method": "r²SCAN", "program": "dft", "energy_above_hull_meV_per_atom": 19, "band_gap_eV": 5.36, "magnetic_order": "none"}, "notes_on_the_results": {"notes": ["With 2% less and more volume (steps of 0.02 in ln V), and the shape and atoms relaxed, the pressure changes by +4.16 and −3.83 GPa, which is a bulk modulus of 200 GPa. Each 1% of volume changes a by 0.33% and c by 0.34%.", "The r²SCAN gap changes by +170 meV when squeezed and by −167 meV when stretched, so dE/d ln V is −8.43 eV and dE/dP is 42.2 meV per GPa.", "The least direct gap changes by +170 meV when squeezed and by −166 meV when stretched, so its dE/d ln V is −8.39 eV and its dE/dP is 42.0 meV per GPa.", "The remaining notes are on the crystal's structure and ground state.", "The crystal lies 19 meV per atom above another structure of this formula, a measured one (COD 9005807) in space group Fd-3m."]}, "run_times": {"this_property": ["r²SCAN relaxation in a fixed cell, 5 runs (56 atoms, 100 k-points): from 52 s (2 steps) to 1.8 min (4 steps) on 16 vCPUs (Intel Xeon), summing to 6.1 min.", "r²SCAN single point with band energies, 3 runs (56 atoms, 16 k-points, bands at 18 k-points): 15 to 24 s each on 16 vCPUs (Intel Xeon), summing to 55 s.", "Together these used 1.9 vCPU-hours."]}}